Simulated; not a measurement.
{"formula": "CeCoSb3", "space_group": "Pbcm", "property": "magnetic ground state among collinear orders", "method": {"name": "r²SCAN", "program": "dft", "known_error": "On compounds of Ce, Yb and the actinides in our tests, it told rightly whether a magnet has a net moment or is an antiferromagnet in 29 of 41, and gave moments to 30 of 43 that have no magnetic order. Its competing phases and elements may have used any of our builds. Put on one zero, their energies agreed within 0.13 meV per atom in nine of ten, but about one magnetic run in fifty ended in another state."}, "notes": ["The moments are spins alone, and a site's is that within a sphere whose radius is about 0.4 of its atom's shortest bond.", "A label such as Ce1 counts that element's sites, in the structure's order.", "The values with spin–orbit coupling rest on a further run, with no atom moved and the spins started along c. All the others leave it out. A small change in Ce's spin doesn't show that the coupling matters little.", "r²SCAN leaves the 4f electron of trivalent Ce at the Fermi level, which can make an insulator a metal. A partly filled 4f shell has several states in r²SCAN, and a calculation can end in one that is up to 0.1 eV per atom above the lowest. r²SCAN puts the magnetic metals Cr, Fe and Co too low in energy beside many of their compounds, so one that has been made can seem unstable, most of all where that element is among its competing phases.", "Plain r²SCAN's moments in the antiferromagnetic metals that we tested were about right where the measured ones are large, but 1 to 2 μB too high where those are about 2 μB or less. Plain r²SCAN also gives moments, small or large, to many metals that have no magnetic order.", "The moment on Ce is the spin alone, without the orbital moment, which opposes the spin and is usually larger."], "caution": "Some of these results are doubtful; see the notes after them.", "structure": {"cell": {"a": 12.754, "b": 6.171, "c": 12.161}, "sites": [["Ce", "4c", 0.2014, 0.25, 0], ["Ce", "4d", 0.1976, 0.7275, 0.25], ["Co", "8e", 0.4034, 0.5409, 0.6358], ["Sb", "4c", 0.472, 0.25, 0], ["Sb", "4c", 0.7183, 0.25, 0], ["Sb", "4d", 0.2861, 0.2307, 0.25], ["Sb", "4d", 0.4446, 0.6114, 0.25], ["Sb", "8e", 0.0023, 0.5132, 0.6242]], "relaxed_in": "r²SCAN", "starting_structure": "a calculated one from the Materials Project"}, "values": {"magnetic_order": "antiferromagnetic", "kind_of_order_is_decided_in_this_method": false, "net_moment_μB_per_formula_unit": 0.0, "site_moments_μB": {"Ce1": [0.9, -0.9], "Ce2": [0.91, -0.91], "Co": [0.78, -0.78]}, "with_spin_orbit": {"sizes_of_spin_moments_μB": {"Ce": 0.89, "Co": 0.8}}, "without_it_on_the_same_k_points": {"sizes_of_spin_moments_μB": {"Ce": 0.91, "Co": 0.8}}, "list_of_orders": [{"order": "the ground state's order (spins opposed in all of the Co–Co pairs at 2.79 Å, all at 3.92 Å, half of the Ce1–Ce2 pairs at 4.20 Å and all of the Ce2–Ce2 pairs at 5.98 Å)", "energy_meV_per_magnetic_atom": -15.0}, {"order": "spins opposed in all of the Co–Co pairs at 2.79 Å, all at 3.92 Å, half of the Ce1–Ce2 pairs at 4.20 Å and none of the Ce2–Ce2 pairs at 5.98 Å (0.4 μB on Co)", "energy_meV_per_magnetic_atom": -13.3}, {"order": "spins opposed in none of the Co–Co pairs at 2.79 Å, all at 3.92 Å, half of the Ce1–Ce2 pairs at 4.20 Å and none of the Ce2–Ce2 pairs at 5.98 Å (0.4 μB on Co)", "energy_meV_per_magnetic_atom": -13.3}, {"order": "spins opposed in all of the Ce1–Ce2 pairs at 4.20 Å and none of the Ce2–Ce2 pairs at 5.98 Å (no moment on Co)", "energy_meV_per_magnetic_atom": 0}]}, "ground_state": {"method": "r²SCAN", "program": "dft", "energy_above_hull_meV_per_atom": 49}, "notes_on_the_results": {"notes": ["By their coarse meshes of k-points, the list's energies can be several meV off.", "The magnetic order is undecided, since the lowest states are too close to rank with confidence. One of them has a net moment of 0.4 μB per formula unit, and the values are for another. Co spins are opposed in all of the Co–Co pairs at 2.78 Å and in all at 3.95 Å. Ce spins are opposed in half of the Ce1–Ce2 pairs at 4.23 Å and in half at 4.43 Å.", "This is the lowest state found from 44 collinear starts. The list's distances and energies, per Ce or Co atom, are from rougher runs with fewer k-points, on the structure relaxed from parallel spins. With the two compared states relaxed and with the full k-points, this state lies 11.8 meV per Ce or Co atom below the state that parallel spins led to. Some spins of a parallel start turned over by themselves, so there is no relaxed parallel state to compare with. One of the rougher runs did end with its spins parallel (0.1 μB on Co), at −2.0 on the list's scale. The list leaves out further states, from −10.7 up."]}}